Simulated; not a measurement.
{"formula": "Sb2Te3", "space_group": "C2/m", "property": "Mössbauer parameters", "of": {"nucleus": "121Sb"}, "method": {"name": "r²SCAN+rVV10", "program": "dft", "known_error": "In our tests its isomer shifts missed 16 measured ones by 0.5 mm/s on average, and its quadrupole couplings missed 83 measured ones of various elements, three of them Sb's, by 10% in the median."}, "notes": ["The parameters are for atoms at rest. The coupling is eQVzz, for a tabulated quadrupole moment Q of −543 mb (Stone, IAEA, INDC(NDS)-0833, 2021). A site's number counts its element's sites in the structure's order.", "The isomer shift is against InSb, from the density at the nucleus by a straight line that is fitted to measured shifts. In our tests that line put InSb itself at +0.47 mm/s, and not at zero. How well it ranks similar crystals hasn't been tested.", "Spin–orbit coupling is left out, which can move the gradients at and beside Sb and Te. In our tests it moved some heavy elements' by next to nothing, and Bi's in Bi₂Se₃ by over half.", "The remaining notes are on the crystal's structure and ground state.", "The ground state's two gaps alone don't show whether spin–orbit coupling has inverted the bands.", "Without spin–orbit coupling, a narrow gap in r²SCAN+rVV10 of a compound of Sb, Te, Hg or Tl can be too wide as well as too narrow.", "With spin–orbit coupling a gap in r²SCAN+rVV10 is usually too narrow, unless the bands are inverted, so it needn't be nearer the real one than the gap without."], "values": {"sites": {"Sb1": {"isomer_shift_mm_per_s": -4.73, "quadrupole_coupling_mm_per_s": 4.61, "Vzz_1e21_V_per_m2": -10.5, "asymmetry": 0.3, "Vzz_axis": "along c"}, "Sb2": {"isomer_shift_mm_per_s": -5.58, "quadrupole_coupling_mm_per_s": 5.65, "Vzz_1e21_V_per_m2": -12.9, "asymmetry": 0.18, "Vzz_axis": "towards a neighbouring Te"}}, "mean_isomer_shift_mm_per_s": -5.16}, "structure": {"cell": {"a": 15.461, "b": 4.247, "c": 10.174, "beta": 95.43}, "sites": [["Sb", "4i", 0.0184, 0, 0.2856], ["Sb", "4i", 0.2352, 0, 0.6836], ["Te", "4i", 0.1697, 0, 0.1455], ["Te", "4i", 0.3638, 0, 0.5035], ["Te", "4i", 0.427, 0, 0.138]], "relaxed_in": "r²SCAN+rVV10", "starting_structure": "a calculated one from the Materials Project"}, "ground_state": {"method": "r²SCAN+rVV10", "program": "dft", "energy_above_hull_meV_per_atom": 41, "magnetic_order": "none"}, "notes_on_the_results": {"notes": ["By Löwdin's projections, Sb1's valence shell holds 1.89 s and 2.83 p electrons, of which the p orbital along the axis of Vzz holds 1.03 electrons, and the two across it 0.90 each on average; Sb2's valence shell holds 1.91 s and 2.78 p electrons, of which the p orbital along the axis of Vzz holds 0.98 electrons, and the two across it 0.90 each on average. These counts move charge from anions to cations, so they compare only between sites with like neighbours, and to about 0.03 electron. So small an imbalance says little about the gradient. In a few test crystals an s electron was worth about −19 mm/s of shift, and a p electron +1.", "The remaining notes are on the crystal's structure and ground state.", "The crystal lies 41 meV per atom above another structure of this formula, a measured one (COD 9007590) in space group R-3m, whose strongest bonds, judged by their lengths, form layers."]}, "run_times": {"this_property": ["r²SCAN+rVV10 single point with electric field gradients (10 atoms, 120 k-points): 10 s on 16 vCPUs (Intel Xeon).", "r²SCAN+rVV10 single point (10 atoms, 120 k-points): 15 s on 16 vCPUs (Intel Xeon).", "Together these used 6.7 vCPU-minutes."]}}